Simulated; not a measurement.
{"formula": "RbSrRhO3", "space_group": "C2/m", "property": "band gap", "method": {"name": "HSE06, without phonons or spin–orbit coupling", "program": "dft", "known_error": "In our tests HSE06 left no gap in two magnets that are measured to have one of about 1 eV or more."}, "notes": ["The calculation keeps the crystal's symmetry, so it could miss a gap that needs orbitals or charges to order, or atoms to pair.", "Spin–orbit coupling, which is left out, can open a gap in a partly filled 4d or 5d shell.", "The remaining notes are on the crystal's structure and ground state.", "Without a U, r²SCAN can turn an insulating oxide or halide with moments into a metal.", "r²SCAN can give a metal moments that are too large, or that the real one lacks, and can choose the wrong order."], "caution": "The crystal's structure or ground state is in some doubt; see the notes after the results.", "structure": {"cell": {"a": 13.497, "b": 3.95, "c": 7.929, "beta": 105.65}, "sites": [["Rb", "4i", 0.1433, 0, 0.0648], ["Sr", "4i", 0.1521, 0, 0.5763], ["Rh", "4i", 0.4946, 0, 0.7157], ["O", "4i", 0.0053, 0, 0.2923], ["O", "4i", 0.3451, 0, 0.6352], ["O", "4i", 0.3582, 0, 0.2209]], "relaxed_in": "r²SCAN", "starting_structure": "a calculated one from the Alexandria database"}, "values": {"band_gap_eV": 0.0}, "ground_state": {"method": "r²SCAN", "program": "dft", "energy_above_hull_meV_per_atom": 21, "band_gap_eV": 0.0, "magnetic_order": "antiferromagnetic"}, "notes_on_the_results": {"notes": ["The valence and conduction bands overlap, by at least 0.64 eV.", "The remaining notes are on the crystal's structure and ground state.", "The ground state leaves out spin–orbit coupling, which is strong on Rh, and can change or remove the moments, and with them the order and any gap."]}, "run_times": {"this_property": ["HSE06 single point with band energies, 2 runs (24 atoms, 40 k-points, bands at 7 k-points, spin-polarised): 44 s to 2.1 min each on 32 vCPUs.", "PBEsol+U single point, 4 runs (24 atoms, 8 k-points, spin-polarised): 11 to 20 s each on 4 vCPUs (Intel Xeon), summing to 62 s.", "PBEsol+U search for the lowest filling of the orbitals (24 atoms, 8 k-points, spin-polarised, light settings): 8.0 min on 4 vCPUs (Intel Xeon).", "Together these used 2.1 vCPU-hours."]}}